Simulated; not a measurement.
{"property": "XPS core-level shifts at a defect", "host": "monoclinic HfO₂", "formula": "HfO2", "space_group": "P2_1/c", "defect": "S on a site of O next to Sc on a site of Hf", "symbol": "S_O–Sc_Hf(+3)", "charge": 3, "series": ["Core-level shifts of Sc in monoclinic HfO₂", "Core-level shifts of S in monoclinic HfO₂", "Core-level shifts of the host's atoms around a guest on a site of O next to Sc on a site of Hf in monoclinic HfO₂"], "method": "Every value is calculated by DFT, and not measured, in the plane-wave PAW program VASP 6.6.1. The cell has 144 sites, on a lattice from r²SCAN in our DFT code, with one mean-value k-point, a cutoff of 410 eV and the PAW files Hf_sv_GW, O, S_GW and Sc_sv. The start is the lowest state of this charge in an earlier search of many sites, shapes and spins, in r²SCAN and HSE06. Its relaxation is in the meta-GGA r²SCAN, as a closed shell. That state's bonds, charges and core levels are used to choose at most three atoms, within 5.5 Å of the defect. On that structure, r²SCAN, the screened hybrid HSE06 and the GGA PBEsol give each one's binding energy as the difference of two total energies (ΔSCF), without and with a whole core hole. Its electron leaves the cell, the valence electrons relax, and the atoms and the other core electrons are held. The hole has no spin, and there is no spin–orbit coupling. Such an energy holds a constant of the PAW file, so only its shift is given, from a reference in the same supercell. Our own code aligns each cell with the perfect one by its far atoms' core levels, and takes out the potential of a charged defect's images, as Kumagai and Oba's point charges (Phys. Rev. B 89, 195205) in the crystal's calculated static permittivity. Bader charges are from critic2, with the smooth valence density summed in the whole density's basins, so they can differ from all-electron ones. The warm-ups start from neutral atoms' density, which in a charged cell draws a harmless warning from VASP's mixer (BRMIX).", "definitions": "A positive shift is to a higher binding energy. It's that between two peaks of one sample, with one Fermi level, in the limit of few defects. A defect that moves the Fermi level also moves all the peaks together, which isn't counted. A charged defect's own potential is counted, with no screening by free carriers or by a nearby defect of the other sign. The initial-state part is from the Kohn–Sham core level in the ground state, and the screening part is the rest, which is negative where the electrons screen the hole better than at the reference. The final state is the one that an SCF with a closed shell reached, and there are no satellites, widths or intensities. Few atoms lie beside a dilute defect, so a shift doesn't show that its peak could be seen. A small v is a vacancy.", "lab_check": "This method missed its lab check, whose mark was a mean miss of 25%. On 36 shifts of a host's atom with one or two known bonds changed, r²SCAN's mean miss was 0.63 eV, or 56% of the measured shifts' mean size (59% in HSE06 and 52% in PBEsol). Of the 34 that were measured at 0.3 eV or more, it gave 33 the right sign and 1 almost no shift, but it gave the smaller shift of Si–H in silicon the wrong sign. All are lines of O, C, Si, Ge or As, so no metal's line was checked, and none was measured at a lone defect in a bulk crystal. They are of the same bond at a surface, at an interface or in a film, where its strain, screening and charge differ. Our shift was too large in 13 of the 14 where our defect was charged (mostly O–H), and too small in 15 of the 22 where it was neutral. On 6 shifts between two forms of a guest, mostly in heavily doped or implanted samples, r²SCAN's mean miss was 2.55 eV (89%), with every sign right. Most of that miss is from two shifts in SiO₂ between forms of opposite charge, which it made about 2.5 times too large.", "known_error": "In our tests in r²SCAN, a cell about twice as large moved 35 shifts at 16 charged defects by a mean 0.02 eV (1.5% of their mean size) and at most 0.08, and 12 shifts at 6 neutral ones by a mean 0.04 eV (6%) and at most 0.15, at a deep defect in silicon. A cutoff of 600 eV with harder PAW files for the light elements moved 20 shifts by a mean 0.01 eV (0.7%). Like atoms' core levels in the perfect cells differ by up to 0.04 eV, and mostly by under 0.01, so a shift of under 0.1 eV means little. Searching 61 defects again, with three times the random moves, found a lower state at 7 of their 183 stable charges (4%).", "notes": ["In our tests on a few gas molecules, the frozen core of this PAW file for S made S 2p shifts about 6% larger than all-electron ΔSCF's in PySCF."], "lines": [{"line": "Sc 2p", "atom": "Sc1", "which": "the defect's own Sc", "neighbours_in_r²SCAN": "6 O at 2.02 to 2.39 Å and 1 S at 2.48 Å", "Bader_charge_in_r²SCAN_e": 2.03, "against": "the line of Sc_Hf(-1) in the same crystal", "shift_eV": {"r²SCAN": 0.53, "HSE06": 0.57, "PBEsol": 0.51}, "agreement_between_methods": "The three methods agree on the sign. They span 0.06 eV, or 11% of their mean size.", "parts_in_r²SCAN_eV": {"initial_state": 0.74, "screening": -0.21}, "alignment_and_images_included_in_r²SCAN_eV": 0.81, "reference_sites_in_r²SCAN": [{"neighbours": "7 O at 2.06 to 2.32 Å", "Bader_charge_e": 2.11}]}, {"line": "S 2p", "atom": "S2", "which": "the defect's own S", "neighbours_in_r²SCAN": "2 O at 1.64 to 1.65 Å, 1 Sc at 2.48 Å and 4 Hf at 2.64 to 3.14 Å", "Bader_charge_in_r²SCAN_e": 1.01, "against": "the line of S_O(0) in the same crystal", "shift_eV": {"r²SCAN": 5.54, "HSE06": 5.75, "PBEsol": 5.21}, "agreement_between_methods": "The three methods agree on the sign. They span 0.54 eV, or 10% of their mean size.", "parts_in_r²SCAN_eV": {"initial_state": 5.33, "screening": 0.21}, "alignment_and_images_included_in_r²SCAN_eV": 0.49, "reference_sites_in_r²SCAN": [{"neighbours": "5 Hf at 2.37 to 3.18 Å and 8 O at 2.68 to 3.00 Å", "Bader_charge_e": -1.11}]}, {"line": "O 1s", "atom": "O3", "which": "the O whose bonds the defect changes most, or one of several such, which is on or near a site of its own, 1.6 Å from the nearest part of the defect", "neighbours_in_r²SCAN": "1 S at 1.64 Å, 2 Hf at 2.15 to 2.32 Å and 1 Sc at 2.39 Å", "Bader_charge_in_r²SCAN_e": -1.26, "against": "the line of O on the same kind of site in the perfect crystal", "shift_eV": {"r²SCAN": 2.52, "HSE06": 2.58, "PBEsol": 2.39}, "shift_from_the_mean_line_of_all_its_sites_eV": {"r²SCAN": 2.27, "HSE06": 2.32, "PBEsol": 2.15}, "agreement_between_methods": "The three methods agree on the sign. They span 0.19 eV, or 8% of their mean size.", "parts_in_r²SCAN_eV": {"initial_state": 2.52, "screening": 0.0}, "alignment_and_images_included_in_r²SCAN_eV": 0.55, "reference_sites_in_r²SCAN": [{"share": 0.5, "neighbours": "4 Hf at 2.14 to 2.25 Å", "Bader_charge_e": -1.35, "shift_from_the_mean_eV": 0.24}, {"is_this_atom's": true, "share": 0.5, "neighbours": "3 Hf at 2.04 to 2.14 Å", "Bader_charge_e": -1.29, "shift_from_the_mean_eV": -0.24}]}], "structure_in_r²SCAN": {"shape": "One Sc lies 0.43 Å from a 7-fold site of Hf, with 6 O at 2.02 to 2.39 Å and 1 S at 2.48 Å. One S lies between the sites, with 2 O at 1.64 to 1.65 Å, 1 Sc at 2.48 Å and 4 Hf at 2.64 to 3.14 Å. A 3-fold site of O is empty, 2.40 Å from the Sc and 1.85 Å from the S. Those two atoms are 2.48 Å apart. The empty site of O is of kind 2 of 2, which has 3 Hf at 2.04 to 2.14 Å in the perfect crystal.", "largest_force_eV_per_Å": 0.03, "triplet_above_the_closed_shell_at_this_structure_and_k_point_eV": 2.45, "nearest_and_most_shifted_atoms": {"columns": "atom, x, y and z (Å from the defect's middle), Bader charge (e), and initial-state shift (eV; Hf 4f, O 1s, S 2p and Sc 2p) from its own site in the perfect crystal, or for one of the defect's own atoms from its reference", "rows": ["Sc1 -1.418 -0.343 0.373 +2.03 +0.74", "S2 0.685 -0.360 -0.945 +1.01 +5.33", "O3 0.289 -1.848 -0.370 -1.26 +2.52", "O4 0.540 -0.817 -2.527 -1.24 +2.95", "O5 -2.708 -1.559 1.351 -1.33 +0.48", "O6 -2.149 1.191 1.534 -1.33 +0.49", "O7 -0.262 -0.935 2.056 -1.30 +0.68", "O8 2.672 1.120 1.348 -1.37 +1.04", "O9 -1.755 1.135 -1.127 -1.34 +0.32", "O10 -2.137 -1.472 -1.327 -1.35 +0.51", "Hf11 2.018 2.390 -0.241 +2.62 +0.83", "O12 1.180 1.577 -2.028 -1.26 +0.98", "Hf13 1.466 -0.050 2.598 +2.62 +0.64", "Hf14 2.549 0.094 -2.764 +2.62 +0.76", "O15 0.148 3.130 -0.310 -1.30 +0.77", "O16 3.072 -1.473 -1.365 -1.34 +0.53", "Hf17 -0.656 -2.694 -2.306 +2.65 +0.90", "O18 3.006 3.780 -1.340 -1.32 +0.93"]}, "references": {"S_O(0)": "One S lies 0.70 Å from a 3-fold site of O, with 4 Hf at 2.37 to 3.05 Å and 8 O at 2.68 to 3.00 Å. The site of O that holds S is of kind 2 of 2, which has 3 Hf at 2.04 to 2.14 Å in the perfect crystal.", "Sc_Hf(-1)": "One Sc lies on a 7-fold site of Hf, with 7 O at 2.06 to 2.32 Å."}, "primitive_cell_Å": ["5.1136 0.0000 -0.0068", "0.0000 5.1816 0.0000", "-0.8647 0.0000 5.2237"], "supercell_matrix": [[-1, 2, -1], [1, 2, 1], [2, -1, -1]], "nearest_image_Å": 12.4}, "run_times": ["r²SCAN relaxation in VASP, with core levels and a triplet's single point, 3 runs (144 atoms): 564 to 1,166 s each on 16 vCPUs (AMD EPYC, Intel Xeon).", "r²SCAN relaxation of the perfect cell in VASP, with core levels and Bader charges (144 atoms): 341 s on 16 vCPUs (AMD EPYC).", "r²SCAN single point in VASP, and its Bader charges in critic2, 4 runs (144 atoms): 252 to 348 s each on 16 vCPUs (AMD EPYC, Intel Xeon).", "r²SCAN single points without a core hole and with each, in VASP, from a semilocal warm-up, 4 runs (144 atoms): 305 to 1,168 s each on 16 vCPUs (AMD EPYC, Intel Xeon).", "HSE06 single point without a core hole, in VASP, from a semilocal warm-up, 4 runs (144 atoms): 1,096 to 2,537 s each on 16 vCPUs (AMD EPYC, Intel Xeon).", "HSE06 single point with a core hole, in VASP, from a semilocal warm-up, 7 runs (144 atoms): 1,254 to 2,583 s each on 16 vCPUs (AMD EPYC, Intel Xeon).", "PBEsol single points without a core hole and with each, in VASP, from a semilocal warm-up, 4 runs (144 atoms): 185 to 827 s each on 16 vCPUs (AMD EPYC, Intel Xeon).", "PBEsol single point without a core hole, in VASP, from a semilocal warm-up (144 atoms): 222 s on 16 vCPUs (AMD EPYC)."]}